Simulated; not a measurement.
{"step": "Ru(CH3CH(CH2)CH3)F4* → RuF4* + CH3CH(CH2)CH3*", "abbreviations": {"CH3CH(CH2)CH3": "isobutyl, C4H9"}, "face": "RuAl(110)", "about": "Part of a network of reactions for the thermal atomic layer deposition of RuAl on itself. The slab was cut from the crystal at rev-vdW-DF2's lattice (a = 2.993 Å), and is 6.3 Å thick, with its lowest 50% of atoms held and Al and Ru outermost. In rev-vdW-DF2 its surface energy is 42% above that of the lowest face that was tried, (100), at chemical potentials midway between those of the film's equilibria with its two neighbouring solids. In rev-vdW-DF2's tests of this slab with Cl, CO and an adatom, a finer k-mesh than the energies' moved an energy of adsorption by up to 0.007 eV (0.4%), a wider cell (where the site was the same) by 0.01 eV (0.6%), and more held layers by 0.05 eV (2.7%), where the percentages are of those energies' mean size. The clean slab has no moment in rev-vdW-DF2, but r²SCAN+rVV10 has a magnetic state that is 1 meV an atom lower, which isn't used.", "method": "Plane-wave PAW DFT in our DFT code. rev-vdW-DF2 made the structures and vibrations, from starts that learned potentials proposed, and r²SCAN+rVV10, optB88-vdW and RPBE are single points on those structures. optB88-vdW is close kin to rev-vdW-DF2, so their agreement shows little, and RPBE has no dispersion, so it binds large fragments too weakly. A star marks what is adsorbed. Each fragment is alone in its cell on a clean face, where a film that grows is crowded and rough. Energies are electronic, with no zero-point energy unless they say so. The slab is Al32Ru32, with its lowest 32 atoms held, in a cell of 1.01 nm² by 27.5 Å, with a dipole correction. Its k-mesh is 2×2 shifted for structures and 3×3 for energies, which are extrapolated from a Gaussian smearing of 0.2 eV. Each energy had a search for lower electronic states. rev-vdW-DF2's also tested for a magnet, and the other methods have spin only where it found one. Wavenumbers are with the slab held still, so by the reduced mass the stretch of a bond to one of its atoms is too low, by up to about half where that atom is much the lighter. Reactants and products are each at their lowest found, and apart, from runs that aren't among those timed here. Atoms count as bonded within 1.22 times the sum of their covalent radii plus 0.1 Å, and hollows of different stacking aren't told apart.", "search": "The learned potential PET-MAD began 18 scans and 40 guesses with the bonds half made, and refined the lowest, which it also tried at 24 other places. Another learned potential climbed from 32 copies of the lowest tops. DFT tried 3 of the lowest paths, and a lower one may exist. Moves between sites and conformers are taken to be faster than the step. One calculator jumped between all these structures, which is the likely cause of any warning on its trajectory's energy.", "known_errors": ["Against 15 barriers of small molecules on Ru, Rh, Ir and NiAl, derived from measurements (three are those of functionals that match molecular beams, one of them RPBE), the mean absolute error was 0.41 eV (46% of the mean size) in rev-vdW-DF2, 0.50 (55%) in r²SCAN+rVV10, 0.35 (39%) in optB88-vdW and 0.16 (18%) in RPBE. On average rev-vdW-DF2 put the 7 from the gas 0.56 eV (77%) too low, the 5 splittings on the surface 0.29 eV (31%) too low and the 3 recombinations 0.28 eV (22%) too high. In rev-vdW-DF2, 29 differences between them of over 0.2 eV (0.87 on average) were 58% off, and 86% had the right sign. So rev-vdW-DF2 missed our pass mark (0.2 eV and 25%, with differences under 50% off and 85% right in sign). RPBE met it. Trends between faces are barely tested. No measured case had a halogen, a precursor or a large ligand, or was on Mo or a silicide.", "In all 26 whole reactions that were checked against tabulated enthalpies (of metal halides, carbonyls and RuO₄), all four methods put the way from the gaseous precursor to the film too far uphill, by a mean 1.6 to 1.9 eV a molecule (47% to 57% of the mean size). Their spread doesn't show this error, and how it's shared among the steps is unknown.", "A random 162 steps were searched again on PET-MAD alone, about three times as hard and from another seed. In rev-vdW-DF2 its top was over 0.1 eV lower (about 14% of a typical barrier) in 24, and that much higher in 11. Only 10 of the lower ones were converged saddles that lead to the products, and those were at most 0.5 eV lower.", "As a test of the program alone, VASP made r²SCAN+rVV10 single points on the same structures for 1099 steps of smaller fragments without spin. Its barriers differed from our DFT code's by a mean 0.004 eV (0.6% of their mean size), and by at most 0.03."], "outcome": "The top is a saddle that was converged on DFT's forces, with a negative curvature along its mode. DFT relaxations from its two sides gave the structures before and after it. Those could stop at 0.05 eV/Å, so either may be a shelf and no true minimum.", "top_above_the_reactants_eV": {"r²SCAN+rVV10": 1.57, "optB88-vdW": 1.71, "RPBE": 1.81}, "reaction_energy_eV": {"rev-vdW-DF2": -0.56, "r²SCAN+rVV10": -0.59, "optB88-vdW": -0.41, "RPBE": -0.13, "range": "0.46 eV, 109% of their mean size (0.18 eV without RPBE)", "signs": "agree"}, "rates": {"about": "By transition-state theory, at kT/h over the highest in free energy of the top and the two sides, with no tunnelling, diffusion or count of equivalent paths. Where two fragments meet, a constant is per site, and is to be multiplied by both coverages. The adsorbate's atoms vibrate harmonically on a rigid slab, with imaginary modes and those under 50 cm⁻¹ raised to that, which understates the entropy of what is loosely bound.", "°C": [200, 300, 400], "forward": {"rev-vdW-DF2_zero_point_change_to_the_top_eV": -0.05, "rev-vdW-DF2_prefactor_over_the_top_at_300_°C_per_s": "1.2e+12", "log10_rate_constant_per_s": {"rev-vdW-DF2": [-3.9, -1.1, 0.9], "r²SCAN+rVV10": [-4.1, -1.3, 0.7], "optB88-vdW": [-5.6, -2.5, -0.3], "RPBE": [-6.6, -3.3, -1.0], "range": [2.7, 2.2, 1.9], "range_without_RPBE": [1.7, 1.4, 1.2]}}, "backward": {"rev-vdW-DF2_zero_point_change_to_the_top_eV": 0.04, "rev-vdW-DF2_prefactor_over_the_top_at_300_°C_per_s": "8.8e+12", "log10_rate_constant_per_s": {"rev-vdW-DF2": [-10.1, -6.0, -3.2], "r²SCAN+rVV10": [-10.6, -6.4, -3.5], "optB88-vdW": [-10.1, -6.0, -3.2], "RPBE": [-8.2, -4.5, -1.9], "range": [2.4, 1.9, 1.6], "range_without_RPBE": [0.5, 0.4, 0.3]}}}, "in_rev-vdW-DF2": {"apart": {"Ru(CH3CH(CH2)CH3)F4*": "Ru to 2 Al and 1 Ru; F to 1 Al (×4)", "RuF4*": "Ru to 4 Al and 1 Ru; F to 1 Al (×4)", "CH3CH(CH2)CH3*": "C to 1 Al and 2 Ru; H to 1 Ru (×2); C to 1 Ru"}, "along_the_path": {"before": {"eV_against_the_top_on_the_structures_mesh": -0.99, "parting_Ru1–C2_Å": 2.07, "bonded": "Ru to 2 Al and 2 Ru; C to 1 Ru; H to 1 Ru; F to 1 Al (×2); F to 1 Ru"}, "top": {"eV_against_the_top_on_the_structures_mesh": 0.0, "parting_Ru1–C2_Å": 2.82, "bonded": "Ru to 2 Al and 2 Ru; C to 1 Ru; H to 1 Ru; F to 1 Al (×2); F to 1 Ru"}, "after": {"eV_against_the_top_on_the_structures_mesh": -0.16, "parting_Ru1–C2_Å": 3.36, "bonded": "Ru to 2 Al and 2 Ru; C to 1 Al and 1 Ru; F to 1 Al (×2); F to 1 Ru"}}, "at_the_top": {"bonds_to_the_slab_Å": {"Ru1–Ru(s)": [2.46, 2.85], "Ru1–Al(s)": [2.51, 2.55], "C2–Ru(s)": [2.33], "H10–Ru(s)": [2.0], "F16–Al(s)": [1.88], "F17–Al(s)": [1.88], "F18–Ru(s)": [2.11]}, "own_bonds_Å": {"C2–C5": 1.54, "C5–C7": 1.52, "C5–C11": 1.54, "Ru1–F15": 1.92, "Ru1–F16": 2.08, "Ru1–F17": 2.06, "Ru1–F18": 2.09}, "bader_charge_e": -2.08, "bader_charges_e": {"Ru1": 0.77, "C2": -0.24, "C5": 0.08, "C7": 0.01, "C11": 0.02, "F15": -0.58, "F16": -0.77, "F17": -0.77, "F18": -0.6}, "work_function_eV": {"clean": 4.91, "with_it": 5.55}, "d_band_centre_of_the_bonded_atoms_when_clean_eV": -0.83, "largest_move_of_a_slab_atom_Å": 0.33, "wavenumbers_cm-1": "134i 49 71 79 88 118 129 147 164 168 172 197 198 218 245 285 301 306 338 373 392 426 432 448 495 556 622 795 846 911 939 979 1034 1088 1149 1180 1269 1292 1323 1354 1361 1382 1420 1438 1445 2565 2779 2928 2945 2961 2988 2993 3017 3021"}}, "notes_on_the_results": {"doubts": ["RuF4* has a moment, but r²SCAN+rVV10 would make the whole slab a magnet. So that method ran without spin, and its energy includes rev-vdW-DF2's change with spin, of -0.00 eV."]}, "run_times": ["a search for a fragment's poses with the learned potential PET-MAD (82 atoms): 922 s on 16 vCPUs (Intel Xeon).", "a search for a step's saddles with the learned potential PET-MAD (82 atoms): 1,543 s on 16 vCPUs (AMD EPYC).", "rev-vdW-DF2 search for a saddle and its ends in our DFT code, with the learned potential PET-MAD choosing the steps, 2 runs (82 atoms): 581 to 1,397 s each on 16 vCPUs (AMD EPYC, Intel Xeon).", "rev-vdW-DF2 relaxation of a slab in our DFT code (64 atoms): 22 s on 16 vCPUs (AMD EPYC).", "rev-vdW-DF2 single point on a slab in our DFT code, with a search for lower electronic states, 3 runs (64 to 82 atoms): 58 to 372 s each on 16 vCPUs (AMD EPYC, Intel Xeon).", "r²SCAN+rVV10 single point on a slab in our DFT code, with a search for lower electronic states, 2 runs (64 to 82 atoms): 97 to 100 s each on 16 vCPUs (AMD EPYC).", "optB88-vdW single point on a slab in our DFT code, with a search for lower electronic states, 2 runs (64 to 82 atoms): 44 to 45 s each on 16 vCPUs (AMD EPYC).", "RPBE single point on a slab in our DFT code, with a search for lower electronic states, 2 runs (64 to 82 atoms): 26 to 34 s each on 16 vCPUs (AMD EPYC).", "searches for saddles and their ends with a learned potential, and not DFT (82 atoms): 46 s on one shared H100.", "rev-vdW-DF2 force constants of an adsorbate by finite differences in our DFT code, 3 runs (82 atoms): 437 to 1,618 s each on 16 vCPUs (AMD EPYC, Intel Xeon)."]}